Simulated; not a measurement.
{"series": "S in place of the X (X is the site's own atom), at the dangling bond that H167 leaves in a stack of Al₂O₃ on Al₀.₂₅Ga₀.₇₅N(0001), and in stacks of the same bonding, by the channel's share of Al", "what_changes": "the channel's share of Al", "about": "These values are gathered from the members' own records, and the series may have further members that aren't given here. A pair of members is compared in the methods that have both. The methods disagree on it if two put it in opposite orders, each by more than any stated margin, and it's otherwise too close to tell if one is within that margin. Signs are counted likewise. A percentage is null where the mean size is within the margin. Agreement between methods doesn't show that they're right.", "quantities": [{"quantity": "the energy that passivation takes up, in eV, with atoms exchanged with their elements and the Fermi level at mid-gap in the material that each member names", "methods_and_checks": [{"for": ["0%: a dangling bond on N, backed by three Ga, with GaN"], "about": "Plane-wave PAW DFT, with waves that fade out about a cutoff of 510 eV and end at 561, the one k-point (¼, ¼, ¼) and 0.01 eV of Gaussian smearing. The meta-GGA r²SCAN and the screened hybrid HSE06 each relaxed all the atoms, at a fixed lattice. The learned potential PET-MAD proposed the forms. Each defect is in its lowest held charge, and a group such as OH is whole unless a note says otherwise. A layer's band edges are calculated apart, in the same functional on a k-mesh, and lined up by the potential at its inner atoms. They are the bulk material's, and lack a thin layer's confinement, though a monolayer's are those of the lone sheet. A crystal's have r²SCAN's shift from spin–orbit coupling, which nothing else has, and a glass's lie in the tails of its bands. Against 10 measured activation energies of H₂'s reaction with dangling bonds and of the H's loss, with zero-point terms, HSE06 was 0.35 eV off on average (16% of their size). That missed our marks, but beat predicting no change between like cases. The others' mean misses were: HISS 0.36 eV (17%), r²SCAN 0.39 eV (18%). At the Si and Ge of a channel, its barriers counted from H₂ in the gas were on average 0.33 eV too low (21%), and its energies to free an H atom 0.48 eV too high (18%). Some of the measured barriers count from H₂ dissolved in the oxide, which could move that first error by 0.1 eV (6%) either way. Those are all in Si, SiGe, SiC or SiO₂, and no other material's, passivant's or step's energy was checked. r²SCAN's anharmonic X–H stretches were on average 2.6% from 12 measured ones, some of them on free surfaces. That failed our check, as it did no better between like cases than predicting no change. Against 10 measured levels of dangling bonds at Si and SiC under SiO₂, HSE06 was 0.58 eV off on average (28% of the gap). That failed our check, as it did no better between like cases than predicting no change. On Si its +1/0 levels were on average 0.31 eV too low (28%), and its 0/−1 levels 0.13 eV too high (12%). On SiC those of a C adatom over a second-layer C, which may not be the measured centre, were 2.01 eV too high (62%). On the hollow site, which was tried afterwards, its +1/0 level was 0.43 eV too low (13%), and its 0/−1 level 0.92 eV too high (28%). Against 46 measured levels of main-group defects in bulk crystals, placed in the middle of such stacks' channels, HSE06 gave a value for 43, and was 0.13 eV off on average (7% of the gap). That missed our marks, but beat predicting no change between like cases. Against 24 measured levels of transition metals placed likewise, HSE06 was 0.18 eV off on average (13% of the gap). That passed our check. Against 9 measured levels in insulators, which are less surely assigned, HSE06 gave a value for 7, and was 0.54 eV off on average (8% of the insulator's calculated gap), mostly too low. That missed our marks, but beat predicting no change between like cases. Against 36 measured valence offsets at insulators, HSE06 was 0.73 eV off on average (36% of their size), mostly too low. That missed our marks, but beat predicting no change between like cases. HSE06's isotropic hyperfine couplings were a median of 22% from 9 measured ones. That missed our marks, but beat predicting no change between like cases. For Al₂O₃ on GaN(0001), the HSE06 barrier for holes from GaN into amorphous Al₂O₃, at its (0001) face, is 0.65 eV (60%) under the median of 5 laboratories' measurements, which span 1.4 eV. For Al₂O₃ on GaN(0001), the HSE06 barrier for holes from GaN into amorphous Al₂O₃, at its (000-1) face, is 0.56 eV (28%) under one laboratory's measurement. For Al₂O₃ on GaN(0001), the HSE06 barrier for electrons from GaN into amorphous Al₂O₃, at its (0001) face, is 0.40 eV (18%) under one laboratory's measurement. On Al₂O₃ on GaN(0001): The disorder of so small a cell leaves a built-in field of about 0.9 V/nm in the film, in HSE06, which shifts its levels with depth. The Al₂O₃ has partly ordered, following the crystal, with its O in five planes, so it is no true glass, though its band edges are taken as the glass's."}, {"for": ["25%: a dangling bond on N, backed by two Ga and one Al, with Al₀.₂₅Ga₀.₇₅N"], "about": "Plane-wave PAW DFT, with waves that fade out about a cutoff of 510 eV and end at 561, the one k-point (¼, ¼, ¼) and 0.01 eV of Gaussian smearing. The meta-GGA r²SCAN and the screened hybrid HSE06 each relaxed all the atoms, at a fixed lattice. The learned potential PET-MAD proposed the forms. Each defect is in its lowest held charge, and a group such as OH is whole unless a note says otherwise. A layer's band edges are calculated apart, in the same functional on a k-mesh, and lined up by the potential at its inner atoms. They are the bulk material's, and lack a thin layer's confinement, though a monolayer's are those of the lone sheet. A crystal's have r²SCAN's shift from spin–orbit coupling, which nothing else has, and a glass's lie in the tails of its bands. Against 10 measured activation energies of H₂'s reaction with dangling bonds and of the H's loss, with zero-point terms, HSE06 was 0.35 eV off on average (16% of their size). That missed our marks, but beat predicting no change between like cases. The others' mean misses were: HISS 0.36 eV (17%), r²SCAN 0.39 eV (18%). At the Si and Ge of a channel, its barriers counted from H₂ in the gas were on average 0.33 eV too low (21%), and its energies to free an H atom 0.48 eV too high (18%). Some of the measured barriers count from H₂ dissolved in the oxide, which could move that first error by 0.1 eV (6%) either way. Those are all in Si, SiGe, SiC or SiO₂, and no other material's, passivant's or step's energy was checked. r²SCAN's anharmonic X–H stretches were on average 2.6% from 12 measured ones, some of them on free surfaces. That failed our check, as it did no better between like cases than predicting no change. Against 10 measured levels of dangling bonds at Si and SiC under SiO₂, HSE06 was 0.58 eV off on average (28% of the gap). That failed our check, as it did no better between like cases than predicting no change. On Si its +1/0 levels were on average 0.31 eV too low (28%), and its 0/−1 levels 0.13 eV too high (12%). On SiC those of a C adatom over a second-layer C, which may not be the measured centre, were 2.01 eV too high (62%). On the hollow site, which was tried afterwards, its +1/0 level was 0.43 eV too low (13%), and its 0/−1 level 0.92 eV too high (28%). Against 46 measured levels of main-group defects in bulk crystals, placed in the middle of such stacks' channels, HSE06 gave a value for 43, and was 0.13 eV off on average (7% of the gap). That missed our marks, but beat predicting no change between like cases. Against 24 measured levels of transition metals placed likewise, HSE06 was 0.18 eV off on average (13% of the gap). That passed our check. Against 9 measured levels in insulators, which are less surely assigned, HSE06 gave a value for 7, and was 0.54 eV off on average (8% of the insulator's calculated gap), mostly too low. That missed our marks, but beat predicting no change between like cases. Against 36 measured valence offsets at insulators, HSE06 was 0.73 eV off on average (36% of their size), mostly too low. That missed our marks, but beat predicting no change between like cases. HSE06's isotropic hyperfine couplings were a median of 22% from 9 measured ones. That missed our marks, but beat predicting no change between like cases. For Al₂O₃ on Al₀.₂₅Ga₀.₇₅N(0001), the HSE06 barrier for holes from Al₀.₂₅Ga₀.₇₅N into amorphous Al₂O₃, at its (0001) face, is 0.77 eV (77%) under the median of 2 laboratories' measurements. For Al₂O₃ on Al₀.₂₅Ga₀.₇₅N(0001), the HSE06 barrier for electrons from Al₀.₂₅Ga₀.₇₅N into amorphous Al₂O₃, at its (0001) face, is 0.64 eV (30%) under one laboratory's measurement. On Al₂O₃ on Al₀.₂₅Ga₀.₇₅N(0001): The disorder of so small a cell leaves a built-in field of about 0.6 V/nm in the film, in HSE06, which shifts its levels with depth. The Al₂O₃ has partly ordered, following the crystal, with its O in five planes, so it is no true glass, though its band edges are taken as the glass's."}], "members": [{"member": "0%: a dangling bond on N, backed by three Ga, with GaN", "note": "At mid-gap HSE06 has the charge −1 when bare, and 0 with the passivant.", "HSE06": -1.77, "HISS": -1.85, "r²SCAN": -1.49}, {"member": "25%: a dangling bond on N, backed by two Ga and one Al, with Al₀.₂₅Ga₀.₇₅N", "note": "At mid-gap HSE06 has the charge −1 when bare, and 0 with the passivant.", "HSE06": -1.58, "HISS": -1.66, "r²SCAN": -1.28}], "agreement": {"margin": 0.05, "all methods": {"on_each_member's_sign": {"agree": 2, "disagree": 0}, "on_each_pair's_order": {"agree": 1, "disagree": 0}}, "HISS against HSE06": {"on_each_member's_sign": {"agree": 2, "disagree": 0}, "on_each_pair's_order": {"agree": 1, "disagree": 0}, "mean_difference": -0.08, "mean_absolute_difference_as_percent_of_the_mean_size": 4.8, "mean_absolute_difference_in_changes_between_members_as_percent_of_their_mean_size": 0.0}, "r²SCAN against HSE06": {"on_each_member's_sign": {"agree": 2, "disagree": 0}, "on_each_pair's_order": {"agree": 1, "disagree": 0}, "mean_difference": 0.29, "mean_absolute_difference_as_percent_of_the_mean_size": 17.3, "mean_absolute_difference_in_changes_between_members_as_percent_of_their_mean_size": 10.5}}}]}